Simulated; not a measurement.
{"formula": "CaAl2Si2O7(OH)2·H2O", "space_group": "Cmcm", "property": "the elastic constants, and the bulk, shear and Young's moduli", "method": {"name": "small strains, starting from the crystal as relaxed in vdW-DF3-opt2", "program": "VASP 6.6.1", "run_in": "vdW-DF3-opt2", "as_run": ["VASP strained the relaxed crystal, in vdW-DF3-opt2."], "in_general": "The cell is strained slightly along each independent direction, its atoms are relaxed, and the elastic constants are read from the stresses, in the ground state's own method and magnetic order. The moduli are Hill's means for a dense polycrystal at 0 K. They say how a perfect crystal gives at first, and nothing of when it yields or breaks. Our DFT code, VASP or ABINIT gives the forces and stresses, and our own scripts fit the constants to them. Outside our DFT code they also relax the atoms, and they correct VASP's stress for its cutoff."}, "notes": ["VASP strained the relaxed crystal, in vdW-DF3-opt2."], "caution": "Some of these results are doubtful; see the notes after them.", "values": {"bulk_modulus_in_GPa": null, "shear_modulus_in_GPa": null, "Young's_modulus_in_GPa": null}, "structure": {"cell": {"a": 5.837, "b": 8.838, "c": 13.171}, "sites": [["Ca", "4c", 0, 0.1645, 0.25], ["Al", "8d", 0.25, 0.25, 0], ["H", "8f", 0, 0.0327, 0.5652], ["H", "8f", 0, 0.1643, 0.6873], ["Si", "8f", 0, 0.4827, 0.6329], ["O", "4c", 0, 0.4467, 0.25], ["O", "4c", 0, 0.8966, 0.25], ["O", "8f", 0, 0.1419, 0.5528], ["O", "8f", 0, 0.3603, 0.064], ["O", "16h", 0.2311, 0.3817, 0.6162]], "relaxed_in": "vdW-DF3-opt2", "starting_structure": "a measured one from the Crystallography Open Database"}, "notes_on_the_results": {"notes": ["Stiffness: a strain of about 1% moves atoms by up to 0.27 Å, too far for the stresses to be taken as linear in it, so there are no reliable elastic constants. The crystal is very soft along that motion, or unstable. Atoms of the site O2 move furthest, one of them roughly along a, under the strain ε₃ = −1%, ε₆ = +1.5% (x along a and y in the plane of a and b).", "A linear fit to the stresses all the same gives, in GPa, C₁₁ = 230, C₁₂ = 60.7, C₁₃ = 64.6, C₂₂ = 225, C₂₃ = 76.7, C₃₃ = 282, C₄₄ = 58.9, C₅₅ = 61.5, C₆₆ = −42.7 (atoms relaxed under strains of about 1%, x along a and y in the plane of a and b). By those the crystal would be mechanically unstable. These numbers may be far off, and don't count as results."]}, "run_times": {"this_calculation": ["The learned potential PET-OMat, finite-difference Hessian to precondition DFT's relaxation, 6 runs (38 atoms): 12 to 29 s each on 4 vCPUs, summing to 2.3 min.", "VASP, vdW-DF3-opt2 relaxation in a fixed cell for the elastic constants, 6 runs (38 atoms, 64 k-points): from 10 min (4 steps) to 24 min (9 steps) on 32 vCPUs, summing to 94 min.", "Together these used 50 vCPU-hours."]}}